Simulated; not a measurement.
{"step": "CH3CH2NHCH3* → CH3CHNHCH3* + H*", "face": "CoSi₂(110)", "about": "Part of a network of reactions for the thermal atomic layer deposition of CoSi2 on itself. The slab was cut from the crystal at rev-vdW-DF2's lattice (a = 5.349 Å), and is 7.6 Å thick, with its lowest 60% of atoms held and Co and Si outermost. In rev-vdW-DF2 its surface energy is 16% above that of the lowest face that was tried, (111), at chemical potentials midway between those of the film's equilibria with its two neighbouring solids. In rev-vdW-DF2's tests of this slab with Cl, CO and an adatom, a finer k-mesh than the energies' moved an energy of adsorption by up to 0.03 eV (1.8%), a wider cell (where the site was the same) by 0.02 eV (1.3%), and more held layers by 0.03 eV (1.8%), where the percentages are of those energies' mean size.", "method": "Plane-wave PAW DFT in our DFT code. rev-vdW-DF2 made the structures and vibrations, from starts that learned potentials proposed, and r²SCAN+rVV10, optB88-vdW and RPBE are single points on those structures. optB88-vdW is close kin to rev-vdW-DF2, so their agreement shows little, and RPBE has no dispersion, so it binds large fragments too weakly. A star marks what is adsorbed. Each fragment is alone in its cell on a clean face, where a film that grows is crowded and rough. Energies are electronic, with no zero-point energy unless they say so. The slab is Co30Si60, with its lowest 54 atoms held, in a cell of 1.21 nm² by 25 Å, with a dipole correction. Its k-mesh is 2×2 shifted for structures and 3×3 shifted for energies, which are extrapolated from a Gaussian smearing of 0.2 eV. Each energy had a search for lower electronic states. rev-vdW-DF2's also tested for a magnet, and the other methods have spin only where it found one. Wavenumbers are with the slab held still, so by the reduced mass the stretch of a bond to one of its atoms is too low, by up to about half where that atom is much the lighter. Reactants and products are each at their lowest found, and apart, from runs that aren't among those timed here. Free molecules and solids were relaxed in rev-vdW-DF2 too, in cells and meshes of their own, and each method has one cutoff for them and the slab. Atoms count as bonded within 1.22 times the sum of their covalent radii plus 0.1 Å, and hollows of different stacking aren't told apart.", "search": "The learned potential PET-MAD began 18 scans and 40 guesses with the bonds half made, and refined the lowest, which it also tried at 24 other places. Another learned potential climbed from 32 copies of the lowest tops. DFT tried 2 of the lowest paths, and a lower one may exist. Moves between sites and conformers are taken to be faster than the step. One calculator jumped between all these structures, which is the likely cause of any warning on its trajectory's energy.", "known_errors": ["Against 15 barriers of small molecules on Ru, Rh, Ir and NiAl, derived from measurements (three are those of functionals that match molecular beams, one of them RPBE), the mean absolute error was 0.41 eV (46% of the mean size) in rev-vdW-DF2, 0.50 (55%) in r²SCAN+rVV10, 0.35 (39%) in optB88-vdW and 0.16 (18%) in RPBE. On average rev-vdW-DF2 put the 7 from the gas 0.56 eV (77%) too low, the 5 splittings on the surface 0.29 eV (31%) too low and the 3 recombinations 0.28 eV (22%) too high. In rev-vdW-DF2, 29 differences between them of over 0.2 eV (0.87 on average) were 58% off, and 86% had the right sign. So rev-vdW-DF2 missed our pass mark (0.2 eV and 25%, with differences under 50% off and 85% right in sign). RPBE met it. Trends between faces are barely tested. No measured case had a halogen, a precursor or a large ligand, or was on Mo or a silicide.", "A random 162 steps were searched again on PET-MAD alone, about three times as hard and from another seed. In rev-vdW-DF2 its top was over 0.1 eV lower (about 14% of a typical barrier) in 24, and that much higher in 11. Only 10 of the lower ones were converged saddles that lead to the products, and those were at most 0.5 eV lower.", "As a test of the program alone, VASP made r²SCAN+rVV10 single points on the same structures for 1099 steps of smaller fragments without spin. Its barriers differed from our DFT code's by a mean 0.004 eV (0.6% of their mean size), and by at most 0.03."], "outcome": "The top is a saddle that was converged on DFT's forces, with a negative curvature along its mode. DFT relaxations from its two sides gave the structures before and after it. Those could stop at 0.05 eV/Å, so either may be a shelf and no true minimum.", "top_above_the_reactants_eV": {"rev-vdW-DF2": 0.92, "r²SCAN+rVV10": 0.85, "optB88-vdW": 1.03, "RPBE": 1.23, "range": "0.38 eV, 38% of their mean size (0.18 eV without RPBE)"}, "top_above_the_free_molecule_eV": {"rev-vdW-DF2": -0.32, "r²SCAN+rVV10": -0.51, "optB88-vdW": -0.27, "RPBE": 0.8, "range": "1.31 eV, 276% of their mean size (0.24 eV without RPBE)", "signs": "differ, but only by RPBE's"}, "reaction_energy_eV": {"rev-vdW-DF2": -0.11, "r²SCAN+rVV10": -0.28, "optB88-vdW": -0.08, "RPBE": 0.26, "range": "0.54 eV, 296% of their mean size (0.20 eV without RPBE)", "signs": "differ, but only by RPBE's"}, "rates": {"about": "By transition-state theory, at kT/h over the highest in free energy of the top and the two sides, with no tunnelling, diffusion or count of equivalent paths. Where two fragments meet, a constant is per site, and is to be multiplied by both coverages. The adsorbate's atoms vibrate harmonically on a rigid slab, with imaginary modes and those under 50 cm⁻¹ raised to that, which understates the entropy of what is loosely bound.", "°C": [200, 300, 400], "forward": {"rev-vdW-DF2_zero_point_change_to_the_top_eV": -0.17, "rev-vdW-DF2_prefactor_over_the_top_at_300_°C_per_s": "1.5e+12", "log10_rate_constant_per_s": {"rev-vdW-DF2": [4.1, 5.6, 6.6], "r²SCAN+rVV10": [4.9, 6.2, 7.1], "optB88-vdW": [2.9, 4.6, 5.7], "RPBE": [0.8, 2.8, 4.3], "range": [4.1, 3.4, 2.8], "range_without_RPBE": [2.0, 1.6, 1.4]}}, "backward": {"rev-vdW-DF2_zero_point_change_to_the_top_eV": -0.03, "rev-vdW-DF2_prefactor_over_the_top_at_300_°C_per_s": "1.1e+13", "log10_rate_constant_per_s": {"rev-vdW-DF2": [2.4, 4.3, 5.7], "r²SCAN+rVV10": [1.4, 3.5, 4.9], "optB88-vdW": [1.5, 3.6, 5.0], "RPBE": [2.9, 4.8, 6.1], "range": [1.5, 1.3, 1.2], "range_without_RPBE": [1.0, 0.8, 0.8]}}, "from_the_gas": {"about": "Of an ideal gas that is trapped at every collision, and then either leaves or takes this step, on 15 sites a nm².", "collisions_per_site_and_s_at_10_Pa": [11000.0, 9500.0, 8800.0], "log10_chance_per_collision": {"rev-vdW-DF2": [-1.1, -1.7, -2.0], "r²SCAN+rVV10": [0.0, -0.3, -0.7], "optB88-vdW": [-1.6, -2.1, -2.4], "RPBE": [-13.0, -11.5, -10.4], "range": [13.0, 11.2, 9.7], "range_without_RPBE": [1.6, 1.8, 1.7]}}}, "in_rev-vdW-DF2": {"apart": {"CH3CH2NHCH3*": "N to 1 Co", "CH3CHNHCH3*": "C to 1 Si; N to 1 Si", "H*": "H to 1 Co and 1 Si"}, "along_the_path": {"before": {"eV_against_the_top_on_the_structures_mesh": -0.84, "parting_C5–H7_Å": 1.11, "bonded": "N to 1 Si"}, "top": {"eV_against_the_top_on_the_structures_mesh": 0.0, "parting_C5–H7_Å": 1.5, "bonded": "C to 1 Co; H to 1 Co; N to 1 Si"}, "after": {"eV_against_the_top_on_the_structures_mesh": -0.56, "parting_C5–H7_Å": 2.44, "bonded": "C to 1 Co; H to 1 Co and 1 Si; N to 1 Si"}}, "at_the_top": {"bonds_to_the_slab_Å": {"C5–Co(s)": [2.15], "H7–Co(s)": [1.5], "N8–Si(s)": [1.97]}, "own_bonds_Å": {"C1–C5": 1.52, "C5–N8": 1.52, "N8–C10": 1.49}, "bader_charge_e": -0.22, "bader_charges_e": {"C1": 0.02, "C5": 0.12, "N8": -1.15, "C10": 0.27}, "work_function_eV": {"clean": 5.09, "with_it": 4.08}, "d_band_centre_of_the_bonded_atoms_when_clean_eV": -1.17, "largest_move_of_a_slab_atom_Å": 0.23, "wavenumbers_cm-1": "821i 84 88 114 174 202 227 241 308 333 430 526 596 768 945 962 1018 1023 1044 1113 1177 1210 1312 1359 1362 1389 1426 1431 1437 1442 2016 2933 2946 2955 3000 3010 3024 3042 3179", "structure_Å": "C1 0.00 0.00 3.22; H2 -0.54 0.31 4.13; H3 -0.44 -0.94 2.85; H4 1.04 -0.22 3.51; C5 -0.02 1.08 2.15; H6 0.41 2.02 2.54; H7 1.26 0.66 1.49; N8 -1.45 1.45 1.77; H9 -1.96 0.56 1.61; C10 -2.17 2.27 2.77; H11 -2.20 1.75 3.75; H12 -3.20 2.44 2.41; H13 -1.66 3.23 2.87; Co(s) 0.65 0.77 0.12; Si(s) -1.22 2.21 -0.04"}}, "notes": ["No barrier was sought between the gas and its adsorbed state."], "run_times": ["a search for a fragment's poses with the learned potential PET-MAD (103 atoms): 801 s on 16 vCPUs (AMD EPYC).", "a search for a step's saddles with the learned potential PET-MAD (103 atoms): 1,487 s on 16 vCPUs (AMD EPYC).", "rev-vdW-DF2 search for a saddle and its ends in our DFT code, with the learned potential PET-MAD choosing the steps (103 atoms): 610 s on 16 vCPUs (AMD EPYC).", "rev-vdW-DF2 relaxation of a slab in our DFT code (90 atoms): 25 s on 16 vCPUs (AMD EPYC).", "rev-vdW-DF2 single point on a slab in our DFT code, with a search for lower electronic states, 3 runs (90 to 103 atoms): 59 to 470 s each on 16 vCPUs (AMD EPYC, Intel Xeon).", "r²SCAN+rVV10 single point on a slab in our DFT code, with a search for lower electronic states, 2 runs (90 to 103 atoms): 132 to 182 s each on 16 vCPUs (AMD EPYC, Intel Xeon).", "optB88-vdW single point on a slab in our DFT code, with a search for lower electronic states, 2 runs (90 to 103 atoms): 95 to 154 s each on 16 vCPUs (Intel Xeon).", "RPBE single point on a slab in our DFT code, with a search for lower electronic states, 2 runs (90 to 103 atoms): 38 to 71 s each on 16 vCPUs (AMD EPYC).", "searches for saddles and their ends with a learned potential, and not DFT (103 atoms): 24 s on one shared H100.", "rev-vdW-DF2 force constants of an adsorbate by finite differences in our DFT code, 3 runs (103 atoms): 401 to 433 s each on 16 vCPUs (AMD EPYC, Intel Xeon)."]}